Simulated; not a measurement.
{"film": "amorphous Ga–Zn oxide (Ga:Zn = 1:5)", "defect": "one H in an oxygen vacancy", "method": "Plane-wave PAW DFT in VASP 6.6.1, with the potentials In_d, Ga_d_GW, Zn, O and H, at 450 eV, in a periodic amorphous cell of about 72 metal atoms, made self-consistent at the one k-point (¼, ¼, ¼). Each run begins with a rough one in PBEsol, which in a charged cell gives a BRMIX warning, as it starts from neutral atoms. Every run is a single point at a structure that r²SCAN relaxed in our DFT code, in a cell that a learned potential had quenched. A defect's structure is a minimum from a search about one site. It needn't be the lowest there, nor its charge the stable one. The cell has one defect for about 100 O, and a uniform background cancels any charge. Its O are matched to the perfect film's by the least movement, which also names any vacant site, and a distance from the defect is from the nearest of that site and its H. r²SCAN and LAK are meta-GGAs, and HSE06 is a screened hybrid. A quadrupole coupling, as NMR sees it, is C_Q = eQV_zz/h, where V_zz is the largest principal value in size of the electric field gradient at the nucleus, with the atoms at rest and no spin. η is that tensor's asymmetry, from 0 to 1, and near 1 the sign of C_Q means little. Q is 2.85783 for ²H, −25.58 for ¹⁷O, 772 for ¹¹⁵In, 107 for ⁷¹Ga and 122 for ⁶⁷Zn, in mb (Pyykkö, Mol. Phys. 116, 1328, 2018), the last good to 8%. The cores are frozen, so their polarisation is left out. The atoms described are any H, any hydroxyl's O, the nearest metal to any H on metal and, where electrons are trapped, the nearby metal or pair of metals whose spheres gain most s electrons in r²SCAN. Beside an H, those must also match the metals that hold the electrons in our DFT code. If that leaves no O or no metal, the most changed one is added, which is that within 4 Å whose 1s level the defect moves most, up or down. In, Ga and Zn count as bonded to O within 2.65, 2.35 and 2.5 Å, and to H within 2.45, 2.2 and 2.25, and H to O within 1.3.", "film's_making": "The film is modelled by 7 cubic, periodic and stoichiometric cells of 150 atoms, with no surface and no hydrogen of their own. A learned potential cooled each from a melt, at 30 K/ps from 1,900 to 700 K, at no pressure. Most compositions were cooled more slowly, but those like this one then tend to crystallise. 1 more of this film's cells was dropped for beginning to crystallise. r²SCAN relaxed the cells to zero pressure, though a cube keeps a shear stress of about 1 GPa, and aged them: it put a vacancy (neutral, and +2) or a proton at each O, or a hydride beside each metal atom, relaxed, undid that and relaxed again, and kept any form that was over 0.04 eV lower with no O–O or metal–metal bond. A wider search can still find lower ones. A sputtered or ALD film isn't made so, and its structure may differ.", "known_errors": "Against PySCF's r²SCAN with all electrons in 11 small molecules, the gradients at In, Ga and Zn were on average 10 to 12% too small with the usual potentials, and 2 to 4% with semicore ones, which free the next s and p shells. With either they were about 4% too small at O, and 3% too large at H. In four cells of amorphous InGaZnO₄, semicore potentials raised In's by 10%, Ga's by 9% and Zn's by 4%. No value here is corrected for that. In five defects' cells with the usual potentials, a cutoff of 600 eV or four k-points moved an element's in r²SCAN by under 1% on average. No larger cell was tried, and no second code has repeated a film.", "lab_check": "Against seven measured couplings of Zn, Ga and O in crystalline oxides and hydroxides, r²SCAN's median miss was 20%, which misses our bar of 15%, LAK's 20% and HSE06's 18%. r²SCAN's were 20 to 26% too small at three Ga, 43% at the one Zn, and up to 17% too large at three O. With semicore potentials, which we tried afterwards, its median miss was 18%. We found none at In or H, or in a film.", "series": "Quadrupole couplings: single H atoms in oxygen vacancies in amorphous Ga–Zn oxide (Ga:Zn = 1:5)", "cell": {"name": "cell 7, site 131", "atoms_with_no_defect": "Ga12 Zn60 O78", "side_Å": 12.29, "film's_density_g/cm³": 5.27}, "charge": "−1", "hydrogen_is": "H on metal", "metals_about_the_vacant_site_in_the_perfect_film": "GaZn3", "atoms_within_4_Å_of_the_defect_or_described_below,_by_their_numbers_in_this_cell,_xyz_in_Å": "the vacant site: -1.63 1.12 0.29; H 149: 0.00 0.00 0.00; Zn 51: -1.27 -0.82 -0.56; Ga 6: -0.80 2.51 0.32; Zn 17: -3.18 1.98 0.23; Ga 2: 1.02 -1.34 0.75; O 111: 1.05 2.18 -0.34; O 125: 0.10 -2.46 -0.50; O 97: 0.41 -0.67 2.39; O 77: -0.63 2.42 2.22; O 84: 2.54 -0.36 0.39; O 142: -2.37 -1.34 1.02; Zn 63: -1.48 -0.55 2.44; O 138: -2.13 -0.26 -2.19; O 102: -3.62 2.30 2.16; Ga 8: 2.66 1.52 0.28; Ga 4: -2.17 2.12 3.24; O 126: -4.75 0.81 -0.09; Zn 67: -4.37 -0.98 0.69; O 132: -0.23 4.39 0.01; O 129: -0.30 2.14 -2.92; O 115: -4.16 3.41 -1.08; Ga 10: -1.69 1.09 -3.39; O 148: -1.82 0.42 3.99; O 90: 2.15 -2.74 1.46; Zn 16: 0.51 -3.06 -2.33; O 75: 2.78 0.42 -2.72; Zn 60: 3.68 -0.50 -1.24", "about_this_form": ["Its H is bonded as at charge +1, and metals nearby trap the two further electrons. Except in Ga-rich films with no In, such forms nearly always lie over their site's form at +1 in HSE06, even with the Fermi level at the conduction edge."], "nuclei": [{"nucleus": "²H of atom 149", "is": "an H on metal", "neighbours_(and_how_many_O_each_metal_has)": "Zn at 1.61 Å (3 O), Ga at 1.84 Å (4 O); nearest O at 2.44 and 2.51 Å", "C_Q_MHz": {"r²SCAN": 0.047, "LAK": 0.049, "HSE06": 0.048}, "η": {"r²SCAN": 0.8, "LAK": 0.81, "HSE06": 0.82}}, {"nucleus": "¹⁷O of atom 125", "is": "the most changed O within 4 Å", "neighbours_(and_how_many_O_each_metal_has)": "Ga at 1.92 Å (4 O), Zn at 1.97 Å (4 O), Zn at 2.05 Å (4 O), Zn at 2.13 Å (3 O)", "from_the_defect_Å": 2.51, "in_the_perfect_film": "Ga at 1.86 Å (4 O), Zn at 2.02 Å (4 O), Zn at 2.03 Å (4 O), Zn at 2.30 Å (4 O)", "moved_from_there_Å": 0.42, "in_the_perfect_film_in_r²SCAN": {"C_Q_MHz": -2.97, "η": 0.81}, "C_Q_MHz": {"r²SCAN": -2.54, "LAK": -2.39, "HSE06": -2.63}, "η": {"r²SCAN": 0.58, "LAK": 0.66, "HSE06": 0.52}}, {"nucleus": "⁶⁷Zn of atom 51", "is": "the nearest metal to an H on metal", "neighbours": "O at 1.93, 1.99 and 2.13 Å; H at 1.61 Å; nearest metal Ga at 2.69 Å", "from_the_defect_Å": 1.61, "in_the_perfect_film": "O at 1.92, 2.00, 2.02 and 2.02 Å; nearest metal Zn at 2.78 Å", "moved_from_there_Å": 0.23, "in_the_perfect_film_in_r²SCAN": {"C_Q_MHz": 25.5, "η": 0.48}, "C_Q_MHz": {"r²SCAN": 21.3, "LAK": 21.9, "HSE06": 22.1}, "η": {"r²SCAN": 0.68, "LAK": 0.67, "HSE06": 0.69}}, {"nucleus": "⁷¹Ga of atom 6", "is": "a metal with a share of the trapped electrons", "neighbours": "O at 1.91, 1.98 and 1.99 Å; nearest metal Zn at 2.44 Å", "from_the_defect_Å": 1.62, "in_the_perfect_film": "O at 1.82, 1.83, 1.87 and 1.92 Å; nearest metal Ga at 2.78 Å", "moved_from_there_Å": 0.5, "s_electrons_gained_in_r²SCAN": 0.13, "in_the_perfect_film_in_r²SCAN": {"C_Q_MHz": 28.7, "η": 0.18}, "C_Q_MHz": {"r²SCAN": -27.7, "LAK": -29.0, "HSE06": -28.9}, "η": {"r²SCAN": 0.69, "LAK": 0.67, "HSE06": 0.68}}, {"nucleus": "⁶⁷Zn of atom 17", "is": "a metal with a share of the trapped electrons", "neighbours": "O at 1.99, 2.00 and 2.17 Å; nearest metal Ga at 2.44 Å", "from_the_defect_Å": 1.78, "in_the_perfect_film": "O at 1.92, 1.96, 1.96 and 2.06 Å; nearest metal Ga at 3.03 Å", "moved_from_there_Å": 0.27, "s_electrons_gained_in_r²SCAN": 0.08, "in_the_perfect_film_in_r²SCAN": {"C_Q_MHz": -12.6, "η": 0.73}, "C_Q_MHz": {"r²SCAN": 25.1, "LAK": 25.7, "HSE06": 25.9}, "η": {"r²SCAN": 0.9, "LAK": 0.93, "HSE06": 0.94}}], "other_atoms_within_4_Å": {"columns": "the atom (and its neighbours), its distance from the defect in Å, C_Q in MHz in the perfect film in r²SCAN, the same here in r²SCAN, LAK and HSE06, and η here in r²SCAN", "rows": ["Ga 2 (4 O and 1 H, was 4 O) 1.84 7.8 -6.1 -6.1 -6.4 0.65", "O 111 (Ga3) 2.44 4.67 5.44 5.18 5.58 0.58", "O 97 (Ga2Zn) 2.51 4.86 5.01 4.69 5.22 0.86", "O 77 (Ga2Zn) 2.54 5.48 4.66 4.35 4.81 0.70", "O 84 (Ga2Zn2) 2.59 -3.40 2.39 2.28 2.51 0.91", "O 142 (Zn4) 2.67 2.65 -2.96 -2.87 -3.05 0.88", "Zn 63 (3 O, was 4 O) 2.73 42.3 58.2 59.0 58.9 0.26", "O 138 (Ga2Zn) 2.88 6.15 5.93 5.57 6.14 0.52", "O 102 (GaZn2) 2.98 5.00 4.81 4.33 4.99 0.41", "Ga 8 (4 O, was 5 O) 3.08 -14.9 -17.0 -17.1 -17.7 0.74", "Ga 4 (4 O) 3.16 12.9 16.4 16.5 17.3 0.55", "O 126 (Zn4) 3.16 4.07 4.65 4.49 4.77 0.32", "Zn 67 (4 O) 3.47 -16.3 -15.9 -16.2 -16.4 0.59", "O 132 (Ga3) 3.57 4.42 4.59 4.28 4.71 0.28", "O 129 (GaZn2) 3.62 3.88 3.89 3.73 3.98 0.81", "O 115 (Ga2Zn2, was Ga2Zn) 3.68 4.70 -3.86 -3.66 -4.04 0.64", "Ga 10 (4 O) 3.68 -9.8 -11.3 -11.3 -11.9 0.40", "O 148 (GaZn2) 3.77 4.62 4.78 4.47 4.94 0.40", "O 90 (GaZn3) 3.78 -1.68 1.25 1.14 1.34 0.69", "Zn 16 (4 O) 3.88 17.3 17.3 17.6 17.8 0.84", "O 75 (Zn4) 3.91 -2.48 -2.15 -2.08 -2.19 0.13", "Zn 60 (4 O) 3.92 23.4 -22.1 -22.3 -23.2 0.97"]}, "run_times": ["r²SCAN ground state, with core levels and field gradients, in VASP, 2 runs (150 atoms): 244 to 501 s each on 16 vCPUs (AMD EPYC, Intel Xeon).", "LAK ground state, with core levels and field gradients, in VASP (150 atoms): 463 s on 16 vCPUs (AMD EPYC).", "HSE06 ground state, with core levels and field gradients, in VASP (150 atoms): 2,900 s on 16 vCPUs (AMD EPYC)."]}